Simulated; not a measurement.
{"formula": "RbAgPuSeS2", "space_group": "P2_1/m", "property": "Bader charges", "method": {"name": "r²SCAN+rVV10, with Bader's analysis of the density", "program": "our DFT code", "known_error": "In our tests on over 100 crystals, our DFT code's and VASP's mean charges of an element differed by 0.01 e in the median, and by about 0.3 e at most, in perchlorates, where our DFT code's match a calculation with all the electrons."}, "notes": ["Sites are numbered by element in the order of the structure's list, and are given only where an element's atoms differ by 0.05 e or more.", "A Bader charge is not an oxidation state: in a salt it's usually smaller, and in an alloy it also counts how the atoms share the space.", "Our own script averages the atoms' charges, and gives any maximum of the density on a bond between two like atoms of a non-metal or metalloid to those atoms.", "Electrons between the atoms, as in an electride, count as an atom's unless the density has a maximum there.", "The values leave out spin–orbit coupling.", "The remaining notes are on the crystal's structure and ground state.", "A partly filled 5f shell has several states in r²SCAN, and a calculation can end in one that is up to 0.1 eV per atom above the lowest, with another gap and another ranking of the magnetic orders.", "r²SCAN puts the filled 5f levels of plutonium too high and the empty ones too low, which can close a gap, and then makes its magnetic order unreliable.", "r²SCAN+rVV10 can give a metal moments that are too large, or that the real one lacks, and can choose the wrong order."], "caution": "The crystal's structure or ground state is in some doubt; see the notes after the results.", "values": {"mean_charges_e": {"Rb": 0.82, "Ag": 0.24, "Pu": 1.91, "Se": -0.78, "S": -1.09}, "charges_of_unlike_sites_e": {"S1": -1.07, "S2": -1.12}, "mean_basin_volumes_Å3": {"Rb": 27.9, "Ag": 19.5, "Pu": 19.1, "Se": 35.4, "S": 30.8}}, "structure": {"cell": {"a": 8.591, "b": 4.132, "c": 9.699, "beta": 107.7}, "sites": [["Rb", "2e", 0.2126, 0.25, 0.2458], ["Ag", "2e", 0.0763, 0.25, 0.5972], ["Pu", "2e", 0.6773, 0.25, 0.1506], ["Se", "2e", 0.7478, 0.25, 0.4518], ["S", "2e", 0.1252, 0.25, 0.8678], ["S", "2e", 0.5371, 0.25, 0.859]], "relaxed_in": "r²SCAN+rVV10", "starting_structure": "a calculated one from the Open Quantum Materials Database"}, "ground_state": {"method": "r²SCAN+rVV10", "program": "our DFT code", "energy_above_hull_meV_per_atom": 18, "magnetic_order": "ferromagnetic", "kind_of_order_is_decided_in_this_method": false}, "notes_on_the_results": {"notes": ["The remaining notes are on the crystal's structure and ground state.", "The ground state's moments on plutonium are the spins alone, without the orbital moments that spin–orbit coupling brings. The real moments on plutonium, and their order, may be quite different, or they may vanish.", "The magnetic order is undecided, since the lowest states are too close to rank with confidence.", "Spin–orbit coupling takes the ground state's density of states at the Fermi level from 0.33 to 0.20 per eV per atom."]}, "run_times": {"this_property": ["Our DFT code, r²SCAN+rVV10 single point with Bader charges (12 atoms, 280 k-points, spin-polarised): 3.7 min on 16 vCPUs (Intel Xeon)."]}}